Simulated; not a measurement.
{"formula": "Ca3Ni2In5", "space_group": "P4/mbm", "property": "orbital make-up of the electronic states", "method": {"name": "r²SCAN, with Löwdin's projections of the states", "program": "our DFT code", "known_error": "In our tests on 61 crystals, our DFT code and VASP agreed within 0.05 eV on a centre and 1 point on a share nine times in ten, but another choice of orbitals often changes a share by 10 to 60% of itself, and typically moves a centre by 0.1 eV, or by 0.3 for an early metal's d and 0.7 for a metal's p."}, "notes": ["Our DFT code projects the states on free atoms' orbitals, made orthogonal by Löwdin's method, and our own script averages over energy, so counts and shares are approximate.", "A shell's centre is the mean energy of the middle 80% of its filled states, over all its element's atoms, and its marks are the means around their 10% and 90% points. Its count includes its share of the bonds, so a formally empty shell has one too.", "Energies are from the Fermi level, and states are counted down to −12 eV, or −17 for In 5s and In 5p. A shell may have gaps between its marks, so its centre is a mean and needn't be a level. Weight in a distant band can pull a mark far out, and the centre too.", "Densities of states are of both spins, and are converged to about 5%, except beside narrow peaks and in dips. Those at the Fermi level are averaged over about 0.1 eV, so beside a steep edge they take in its tail.", "The rest of the states lies in shells that aren't named, such as most elements' outer s, or in no orbital, as between the atoms. Most metals' empty p shells aren't projected on, so their neighbours' counts and shares take in part of that weight.", "The empty d shell of Ca is projected on for the shares, and not for the counts.", "The d shell of Ca is wide enough to take in part of the neighbours' states, so its weight at the Fermi level can be too high.", "These states are calculated without spin–orbit coupling, which would split In 5p."], "structure": {"cell": {"a": 10.421, "c": 4.156}, "sites": [["Ca", "2a", 0, 0, 0], ["Ca", "4g", 0.1771, 0.6771, 0], ["Ni", "4g", 0.3826, 0.8826, 0], ["In", "2c", 0, 0.5, 0.5], ["In", "8j", 0.0682, 0.2215, 0.5]], "relaxed_in": "r²SCAN", "starting_structure": "a calculated one from the Alexandria database"}, "values": {"filled_shells": {"Ni 3d": {"electrons_per_atom": 9.0, "centre_eV": -1.6, "lower_mark_eV": -2.4, "upper_mark_eV": -0.9}, "In 5s": {"electrons_per_atom": 1.3, "centre_eV": -5.64, "lower_mark_eV": -8.3, "upper_mark_eV": -2.3}, "In 5p": {"electrons_per_atom": 2.6, "centre_eV": -2.51, "lower_mark_eV": -6.3, "upper_mark_eV": -0.5}}, "states_at_the_fermi_level_per_eV_per_atom": 0.45, "mean_states_per_eV_per_atom_in_ranges_from_the_fermi_level": {"−1.5 to 0 eV": 0.88, "−0.3 to 0 eV": 0.4, "0 to 0.3 eV": 0.46, "0 to 1.5 eV": 0.42}, "shares_at_the_fermi_level_percent": {"In 5p": 45, "Ni 3d": 26, "Ca 3d": 20, "In 5s": 5, "the rest": 4}, "states_at_the_fermi_level_per_eV_per_atom_of_its_element": {"Ca 3d": 0.3, "Ni 3d": 0.59, "In 5s": 0.042, "In 5p": 0.41}}, "ground_state": {"method": "r²SCAN", "program": "our DFT code", "energy_above_hull_meV_per_atom": 28, "magnetic_order": "none"}, "notes_on_the_results": {"notes": ["Within 1.5 eV of the Fermi level the density of states, per eV and atom and averaged over about 0.1 eV, is highest (2.20) at −1.45 eV. It stays above half of that from −2.12 to −1.23 eV, which reaches beyond those 1.5 eV. Within 1.5 eV of the Fermi level it is lowest (0.35) at +0.40 eV."]}, "run_times": {"this_property": ["Our DFT code, r²SCAN single point with density of states, 2 runs (20 atoms, 144 k-points, 784-point k-mesh for the density of states): 70 s to 2.6 min each on 16 vCPUs (Intel Xeon).", "Of these, the runs added for the analysis of the shells (methods run: r²SCAN) used 19 vCPU-minutes.", "Of these, the runs added for the analysis of the Fermi level (methods run: r²SCAN) used 41 vCPU-minutes.", "A calculation may also rest on runs that weren't added for it."]}}